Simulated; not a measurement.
{"material": "amorphous Al₀.₇Hf₀.₃O₁N₀.₄₃ on GaN", "family": "amorphous insulators on GaN and silicon carbide", "design": {"channel": "GaN", "host": "Al", "guest": "Hf", "share": 0.3, "nitrogen": 0.3}, "what": "one periodic stack of amorphous Al₀.₇Hf₀.₃O₁N₀.₄₃ and GaN(0001), with two interfaces", "formula": "Al37Ga120Hf16H18N145O59", "method": "Quenched from the melt with the learned potential PET-MAD, and partly relaxed in r²SCAN with the channel's inner planes held. The barriers use this stack's line-up, HSE06 edges for the channel, and dielectric-dependent PBE0 edges for the vibrating glass. The channel is two mirrored halves, whose backs are capped with hydrogen and face each other across a gap.", "check_against_measurements": {"summary": "Barriers for holes were compared with 18 photoemission values from three groups, mostly of simple oxides on GaN. A change of insulator within one group's values was 0.63 eV off, against 1.03 eV for predicting no change, but among the metal oxides alone it was hardly better than predicting no change. Barriers for electrons failed the same check (1.6 eV off, no better than no change), and oxynitrides, the interface's own dipole and the other properties are unchecked.", "properties": {"barrier for holes": {"bar": "missed, with an error in a change of 0.63 eV, where 0.5 was allowed and predicting no change gives 1.03", "least_change_taken_as_resolved": "0.65 eV"}}, "failed": {"barrier for electrons": "an error in a change of 1.63 eV, against a bar of 0.50 and 1.60 for predicting no change"}}, "known_limit": "Against 12 measured cases on GaN and SiC, ten of this method's conduction edges were within about 0.8 eV, as often high as low. MgO's was about 3 eV too low, and that of an oxide of Al and Ti 1.5 eV too high. So a change in the barrier for electrons between insulators was no better than predicting none.", "caveats": ["By our own rule, a cell is partly crystallised if its cations' strongest Bragg peak is over half a perfect crystal's. Glassy ones have 0.15 to 0.4 of it, and some lie between.", "The hybrid's gaps of these glasses can miss those of real films by about 2 eV either way. Silica's is 9.9 eV against a measured 8.9 (Afanas'ev and Stesmans, 2000), and MgO's barriers on GaN are 2.3 eV for holes and 0.1 for electrons, against a measured 1.2 and 2.8 (Supardan and colleagues, 2019)."], "against_photoemission": "This very pair wasn't compared. In the check's Al₂O₃ on GaN, the insulator's conduction edge over the channel's valence edge is 0.13 eV above the median of 3 series of measurements (whose values span 0.8 eV), and the barrier for holes is within 0.1 eV of the median of 2 series of measurements (whose values span 0.8 eV). Nitrogen moves the valence edge, and this design may miss by another amount.", "quench_ps": 13.8, "partly_crystallised": false, "strongest_bragg_peak_of_the_cations": 0.205, "barriers_ev": {"electrons": 1.963, "holes": -0.055}, "r2scan_gap_at_one_k_point_ev": 1.323, "largest_force_left_ev_angstrom": 0.115, "structure_from_learned_potential": {"lattice_angstrom": [[9.567, 5.524, 0.0], [-9.567, 5.524, 0.0], [0.0, 0.0, 46.772]], "sites_fractional": [["Ga", 0.989, 0.4942, 0.6032], ["Ga", 0.1645, 0.8331, 0.5983], ["Ga", 0.9973, 0.0018, 0.5946], ["Ga", 0.1676, 0.3385, 0.5985], ["Ga", 0.3282, 0.6653, 0.6002], ["Ga", 0.3305, 0.1621, 0.5964], ["Ga", 0.4994, 0.499, 0.602], ["Ga", 0.6637, 0.8357, 0.5972], ["Ga", 0.499, 0.9969, 0.601], ["Ga", 0.6578, 0.3289, 0.5997], ["Ga", 0.8291, 0.6667, 0.6012], ["Ga", 0.8285, 0.1675, 0.5998], ["N", 0.1575, 0.6597, 0.5872], ["N", 0.3334, 0.9966, 0.5851], ["N", 0.1669, 0.1709, 0.5846], ["N", 0.3359, 0.5028, 0.5864], ["N", 0.4941, 0.8303, 0.5855], ["N", 0.4945, 0.3339, 0.5858], ["N", 0.6635, 0.6663, 0.5871], ["N", 0.8289, 0.0022, 0.5844], ["N", 0.6625, 0.1645, 0.5859], ["N", 0.8285, 0.4992, 0.5869], ["N", 0.9956, 0.8312, 0.5861], ["N", 0.9972, 0.3342, 0.5873], ["Ga", 0.1651, 0.6646, 0.5449], ["Ga", 0.3341, 0.9992, 0.5437], ["Ga", 0.1676, 0.1683, 0.5432], ["Ga", 0.3348, 0.501, 0.5445], ["Ga", 0.4987, 0.8332, 0.5441], ["Ga", 0.5001, 0.3344, 0.5441], ["Ga", 0.6662, 0.6658, 0.5446], ["Ga", 0.832, 0.0008, 0.5432], ["Ga", 0.6658, 0.1661, 0.5444], ["Ga", 0.8334, 0.4999, 0.545], ["Ga", 0.9991, 0.8316, 0.5439], ["Ga", 0.9993, 0.3339, 0.5448], ["N", 0.0, 0.5, 0.5307], ["N", 0.1667, 0.8333, 0.5307], ["N", 0.0, 0.0, 0.5307], ["N", 0.1667, 0.3333, 0.5307], ["N", 0.3333, 0.6667, 0.5307], ["N", 0.3333, 0.1667, 0.5307], ["N", 0.5, 0.5, 0.5307], ["N", 0.6667, 0.8333, 0.5307], ["N", 0.5, 0.0, 0.5307], ["N", 0.6667, 0.3333, 0.5307], ["N", 0.8333, 0.6667, 0.5307], ["N", 0.8333, 0.1667, 0.5307], ["Ga", 0.0, 0.5, 0.4888], ["Ga", 0.1667, 0.8333, 0.4888], ["Ga", 0.0, 0.0, 0.4888], ["Ga", 0.1667, 0.3333, 0.4888], ["Ga", 0.3333, 0.6667, 0.4888], ["Ga", 0.3333, 0.1667, 0.4888], ["Ga", 0.5, 0.5, 0.4888], ["Ga", 0.6667, 0.8333, 0.4888], ["Ga", 0.5, 0.0, 0.4888], ["Ga", 0.6667, 0.3333, 0.4888], ["Ga", 0.8333, 0.6667, 0.4888], ["Ga", 0.8333, 0.1667, 0.4888], ["N", 0.1667, 0.6667, 0.4751], ["N", 0.3333, 1.0, 0.4751], ["N", 0.1667, 0.1667, 0.4751], ["N", 0.3333, 0.5, 0.4751], ["N", 0.5, 0.8333, 0.4751], ["N", 0.5, 0.3333, 0.4751], ["N", 0.6667, 0.6667, 0.4751], ["N", 0.8333, 1.0, 0.4751], ["N", 0.6667, 0.1667, 0.4751], ["N", 0.8333, 0.5, 0.4751], ["N", 0.0, 0.8333, 0.4751], ["N", 1.0, 0.3333, 0.4751], ["Ga", 0.1667, 0.6667, 0.4333], ["Ga", 0.3333, 1.0, 0.4333], ["Ga", 0.1667, 0.1667, 0.4333], ["Ga", 0.3333, 0.5, 0.4333], ["Ga", 0.5, 0.8333, 0.4333], ["Ga", 0.5, 0.3333, 0.4333], ["Ga", 0.6667, 0.6667, 0.4333], ["Ga", 0.8333, 1.0, 0.4333], ["Ga", 0.6667, 0.1667, 0.4333], ["Ga", 0.8333, 0.5, 0.4333], ["Ga", 0.0, 0.8333, 0.4333], ["Ga", 1.0, 0.3333, 0.4333], ["N", 0.0, 0.5, 0.4196], ["N", 0.1667, 0.8333, 0.4196], ["N", 0.0, 0.0, 0.4196], ["N", 0.1667, 0.3333, 0.4196], ["N", 0.3333, 0.6667, 0.4196], ["N", 0.3333, 0.1667, 0.4196], ["N", 0.5, 0.5, 0.4196], ["N", 0.6667, 0.8333, 0.4196], ["N", 0.5, 0.0, 0.4196], ["N", 0.6667, 0.3333, 0.4196], ["N", 0.8333, 0.6667, 0.4196], ["N", 0.8333, 0.1667, 0.4196], ["Ga", 0.0, 0.5, 0.3778], ["Ga", 0.1667, 0.8333, 0.3778], ["Ga", 0.0, 0.0, 0.3778], ["Ga", 0.1667, 0.3333, 0.3778], ["Ga", 0.3333, 0.6667, 0.3778], ["Ga", 0.3333, 0.1667, 0.3778], ["Ga", 0.5, 0.5, 0.3778], ["Ga", 0.6667, 0.8333, 0.3778], ["Ga", 0.5, 0.0, 0.3778], ["Ga", 0.6667, 0.3333, 0.3778], ["Ga", 0.8333, 0.6667, 0.3778], ["Ga", 0.8333, 0.1667, 0.3778], ["N", 0.1667, 0.6667, 0.3641], ["N", 0.3333, 1.0, 0.3641], ["N", 0.1667, 0.1667, 0.3641], ["N", 0.3333, 0.5, 0.3641], ["N", 0.5, 0.8333, 0.3641], ["N", 0.5, 0.3333, 0.3641], ["N", 0.6667, 0.6667, 0.3641], ["N", 0.8333, 1.0, 0.3641], ["N", 0.6667, 0.1667, 0.3641], ["N", 0.8333, 0.5, 0.3641], ["N", 0.0, 0.8333, 0.3641], ["N", 1.0, 0.3333, 0.3641], ["H", 0.3333, 1.0, 0.3423], ["H", 0.1667, 0.1667, 0.3423], ["H", 0.3333, 0.5, 0.3423], ["H", 0.5, 0.8333, 0.3423], ["H", 0.6667, 0.6667, 0.3423], ["H", 0.6667, 0.1667, 0.3423], ["H", 0.8333, 0.5, 0.3423], ["H", 0.0, 0.8333, 0.3423], ["H", 1.0, 0.3333, 0.3423], ["Ga", 0.0068, 0.5043, 0.9996], ["Ga", 0.1739, 0.8368, 0.9966], ["Ga", 0.0021, 0.9996, 0.0072], ["Ga", 0.1711, 0.3381, 0.0018], ["Ga", 0.3374, 0.6669, 0.9989], ["Ga", 0.3376, 0.1706, 0.0022], ["Ga", 0.5043, 0.5017, 0.9973], ["Ga", 0.6649, 0.8283, 0.9971], ["Ga", 0.5009, 0.9995, 0.0014], ["Ga", 0.6749, 0.3384, 0.0017], ["Ga", 0.8367, 0.666, 0.9981], ["Ga", 0.8403, 0.1715, 0.0015], ["N", 0.1727, 0.6715, 0.0131], ["N", 0.3358, 0.0031, 0.0138], ["N", 0.1689, 0.1688, 0.0145], ["N", 0.3368, 0.5024, 0.0141], ["N", 0.502, 0.8339, 0.0133], ["N", 0.5054, 0.336, 0.0135], ["N", 0.6709, 0.6669, 0.0128], ["N", 0.8329, 0.9984, 0.0125], ["N", 0.67, 0.1663, 0.0138], ["N", 0.8406, 0.5032, 0.0147], ["N", 0.0059, 0.8343, 0.0127], ["N", 0.0046, 0.3364, 0.0147], ["Ga", 0.1679, 0.6673, 0.0548], ["Ga", 0.3329, 0.9993, 0.0555], ["Ga", 0.1682, 0.1685, 0.0568], ["Ga", 0.3348, 0.5015, 0.0554], ["Ga", 0.4998, 0.8326, 0.0551], ["Ga", 0.5014, 0.3352, 0.0554], ["Ga", 0.6671, 0.6662, 0.0544], ["Ga", 0.8308, 0.9989, 0.0559], ["Ga", 0.6667, 0.1668, 0.0558], ["Ga", 0.8349, 0.5009, 0.0556], ["Ga", 0.0008, 0.8305, 0.0555], ["Ga", 0.0009, 0.3348, 0.056], ["N", 0.0, 0.5, 0.0692], ["N", 0.1667, 0.8333, 0.0692], ["N", 0.0, 0.0, 0.0692], ["N", 0.1667, 0.3333, 0.0692], ["N", 0.3333, 0.6667, 0.0692], ["N", 0.3333, 0.1667, 0.0692], ["N", 0.5, 0.5, 0.0692], ["N", 0.6667, 0.8333, 0.0692], ["N", 0.5, 0.0, 0.0692], ["N", 0.6667, 0.3333, 0.0692], ["N", 0.8333, 0.6667, 0.0692], ["N", 0.8333, 0.1667, 0.0692], ["Ga", 0.0, 0.5, 0.1111], ["Ga", 0.1667, 0.8333, 0.1111], ["Ga", 0.0, 0.0, 0.1111], ["Ga", 0.1667, 0.3333, 0.1111], ["Ga", 0.3333, 0.6667, 0.1111], ["Ga", 0.3333, 0.1667, 0.1111], ["Ga", 0.5, 0.5, 0.1111], ["Ga", 0.6667, 0.8333, 0.1111], ["Ga", 0.5, 0.0, 0.1111], ["Ga", 0.6667, 0.3333, 0.1111], ["Ga", 0.8333, 0.6667, 0.1111], ["Ga", 0.8333, 0.1667, 0.1111], ["N", 0.1667, 0.6667, 0.1247], ["N", 0.3333, 1.0, 0.1247], ["N", 0.1667, 0.1667, 0.1247], ["N", 0.3333, 0.5, 0.1247], ["N", 0.5, 0.8333, 0.1247], ["N", 0.5, 0.3333, 0.1247], ["N", 0.6667, 0.6667, 0.1247], ["N", 0.8333, 1.0, 0.1247], ["N", 0.6667, 0.1667, 0.1247], ["N", 0.8333, 0.5, 0.1247], ["N", 0.0, 0.8333, 0.1247], ["N", 1.0, 0.3333, 0.1247], ["Ga", 0.1667, 0.6667, 0.1666], ["Ga", 0.3333, 1.0, 0.1666], ["Ga", 0.1667, 0.1667, 0.1666], ["Ga", 0.3333, 0.5, 0.1666], ["Ga", 0.5, 0.8333, 0.1666], ["Ga", 0.5, 0.3333, 0.1666], ["Ga", 0.6667, 0.6667, 0.1666], ["Ga", 0.8333, 1.0, 0.1666], ["Ga", 0.6667, 0.1667, 0.1666], ["Ga", 0.8333, 0.5, 0.1666], ["Ga", 0.0, 0.8333, 0.1666], ["Ga", 1.0, 0.3333, 0.1666], ["N", 0.0, 0.5, 0.1803], ["N", 0.1667, 0.8333, 0.1803], ["N", 0.0, 0.0, 0.1803], ["N", 0.1667, 0.3333, 0.1803], ["N", 0.3333, 0.6667, 0.1803], ["N", 0.3333, 0.1667, 0.1803], ["N", 0.5, 0.5, 0.1803], ["N", 0.6667, 0.8333, 0.1803], ["N", 0.5, 0.0, 0.1803], ["N", 0.6667, 0.3333, 0.1803], ["N", 0.8333, 0.6667, 0.1803], ["N", 0.8333, 0.1667, 0.1803], ["Ga", 0.0, 0.5, 0.2221], ["Ga", 0.1667, 0.8333, 0.2221], ["Ga", 0.0, 0.0, 0.2221], ["Ga", 0.1667, 0.3333, 0.2221], ["Ga", 0.3333, 0.6667, 0.2221], ["Ga", 0.3333, 0.1667, 0.2221], ["Ga", 0.5, 0.5, 0.2221], ["Ga", 0.6667, 0.8333, 0.2221], ["Ga", 0.5, 0.0, 0.2221], ["Ga", 0.6667, 0.3333, 0.2221], ["Ga", 0.8333, 0.6667, 0.2221], ["Ga", 0.8333, 0.1667, 0.2221], ["N", 0.1667, 0.6667, 0.2358], ["N", 0.3333, 1.0, 0.2358], ["N", 0.1667, 0.1667, 0.2358], ["N", 0.3333, 0.5, 0.2358], ["N", 0.5, 0.8333, 0.2358], ["N", 0.5, 0.3333, 0.2358], ["N", 0.6667, 0.6667, 0.2358], ["N", 0.8333, 1.0, 0.2358], ["N", 0.6667, 0.1667, 0.2358], ["N", 0.8333, 0.5, 0.2358], ["N", 0.0, 0.8333, 0.2358], ["N", 1.0, 0.3333, 0.2358], ["H", 0.3333, 1.0, 0.2576], ["H", 0.1667, 0.1667, 0.2576], ["H", 0.3333, 0.5, 0.2576], ["H", 0.5, 0.8333, 0.2576], ["H", 0.6667, 0.6667, 0.2576], ["H", 0.6667, 0.1667, 0.2576], ["H", 0.8333, 0.5, 0.2576], ["H", 0.0, 0.8333, 0.2576], ["H", 1.0, 0.3333, 0.2576], ["O", 0.0475, 0.805, 0.879], ["O", 0.2831, 0.9966, 0.7294], ["N", 0.248, 0.0712, 0.8463], ["N", 0.5338, 0.2905, 0.7967], ["Al", 0.9062, 0.3627, 0.8823], ["N", 0.3487, 0.6489, 0.7362], ["Al", 0.5057, 0.8242, 0.6538], ["N", 0.0245, 0.5057, 0.9585], ["O", 0.3245, 0.5724, 0.8645], ["O", 0.0094, 0.8454, 0.7245], ["Al", 0.5183, 0.3594, 0.7603], ["Hf", 0.2378, 0.8005, 0.7901], ["N", 0.069, 0.7097, 0.8143], ["N", 0.5133, 0.2156, 0.7371], ["Al", 0.9549, 0.5409, 0.8293], ["Hf", 0.3492, 0.5196, 0.6673], ["Al", 0.1046, 0.2271, 0.7692], ["O", 0.1522, 0.9358, 0.7858], ["Al", 0.9092, 0.1198, 0.8934], ["N", 0.9658, 0.4889, 0.6463], ["O", 0.8593, 0.6513, 0.9605], ["O", 0.4404, 0.9814, 0.7858], ["Al", 0.7659, 0.0712, 0.7561], ["O", 0.1057, 0.1367, 0.7373], ["N", 0.4685, 0.4895, 0.9585], ["Al", 0.9218, 0.318, 0.7773], ["N", 0.3622, 0.3587, 0.7482], ["Al", 0.0362, 0.8193, 0.7599], ["O", 0.8604, 0.198, 0.9618], ["O", 0.8728, 0.7629, 0.7763], ["O", 0.5872, 0.6845, 0.8468], ["O", 0.336, 0.6625, 0.9576], ["Al", 0.6772, 0.5812, 0.8531], ["O", 0.8421, 0.8812, 0.6751], ["N", 0.1367, 0.7266, 0.7521], ["O", 0.2668, 0.0381, 0.9005], ["O", 0.0292, 0.0569, 0.8874], ["Hf", 0.136, 0.556, 0.7312], ["O", 0.3092, 0.8256, 0.8641], ["N", 0.2119, 0.8474, 0.957], ["N", 0.6857, 0.4757, 0.6883], ["Al", 0.0201, 0.3403, 0.9468], ["Al", 0.5505, 0.1562, 0.7734], ["O", 0.9207, 0.1537, 0.7776], ["O", 0.3895, 0.7294, 0.8064], ["Al", 0.8416, 0.0106, 0.6516], ["O", 0.9579, 0.8963, 0.8314], ["O", 0.1919, 0.3534, 0.6389], ["N", 0.1853, 0.1948, 0.7999], ["O", 0.5482, 0.2036, 0.916], ["Al", 0.9183, 0.7409, 0.8123], ["Hf", 0.3417, 0.0355, 0.9388], ["Al", 0.1264, 0.024, 0.8155], ["O", 0.8194, 0.158, 0.6405], ["O", 0.2777, 0.3179, 0.8597], ["O", 0.5089, 0.031, 0.9609], ["N", 0.3343, 0.6691, 0.6413], ["Al", 0.7232, 0.43, 0.7966], ["Hf", 0.1557, 0.6696, 0.6611], ["O", 0.5029, 0.4925, 0.6435], ["O", 0.151, 0.0538, 0.6886], ["O", 0.7998, 0.002, 0.726], ["O", 0.3941, 0.4818, 0.8103], ["Hf", 0.7283, 0.3549, 0.7232], ["Al", 0.6427, 0.3553, 0.8921], ["Al", 0.3344, 0.9941, 0.6565], ["Al", 0.9913, 0.6305, 0.8916], ["Al", 0.6469, 0.761, 0.8821], ["O", 0.633, 0.8086, 0.9592], ["N", 0.738, 0.2236, 0.76], ["O", 0.3164, 0.1746, 0.9614], ["Al", 0.7922, 0.4845, 0.6545], ["O", 0.299, 0.3103, 0.9101], ["N", 0.4571, 0.1508, 0.6808], ["N", 0.0257, 0.5283, 0.8632], ["O", 0.7251, 0.7282, 0.7199], ["O", 0.9348, 0.3942, 0.7168], ["Al", 0.496, 0.6562, 0.9445], ["N", 0.5225, 0.7045, 0.6832], ["O", 0.7365, 0.0996, 0.908], ["O", 0.3451, 0.3269, 0.6826], ["N", 0.8351, 0.4699, 0.9076], ["O", 0.8079, 0.6447, 0.6412], ["N", 0.4966, 0.986, 0.6423], ["Al", 0.4505, 0.0486, 0.7135], ["Al", 0.223, 0.1636, 0.8812], ["Al", 0.2306, 0.9264, 0.8688], ["O", 0.6254, 0.9951, 0.8272], ["O", 0.1567, 0.6588, 0.9085], ["O", 0.5671, 0.6479, 0.7636], ["Al", 0.9413, 0.8831, 0.8701], ["O", 0.9936, 0.0356, 0.6329], ["Hf", 0.1638, 0.1697, 0.6558], ["O", 0.7169, 0.3482, 0.9626], ["Hf", 0.5556, 0.7894, 0.7279], ["N", 0.7147, 0.4851, 0.757], ["O", 0.2868, 0.8654, 0.6851], ["Al", 0.3185, 0.3315, 0.9469], ["O", 0.9928, 0.3001, 0.9099], ["O", 0.7143, 0.2799, 0.8675], ["O", 0.1668, 0.4895, 0.6866], ["O", 0.6316, 0.9089, 0.7685], ["O", 0.1801, 0.8381, 0.6378], ["O", 0.2986, 0.1241, 0.6358], ["N", 0.7869, 0.567, 0.8257], ["Hf", 0.6788, 0.1703, 0.9411], ["Hf", 0.9482, 0.3237, 0.6765], ["Al", 0.2203, 0.6465, 0.8732], ["N", 0.6423, 0.3228, 0.6394], ["Al", 0.3974, 0.455, 0.8841], ["O", 0.7605, 0.9414, 0.8773], ["Al", 0.5167, 0.3394, 0.6667], ["O", 0.8936, 0.2068, 0.862], ["O", 0.9816, 0.1557, 0.6794], ["O", 0.5103, 0.6491, 0.9059], ["Al", 0.6143, 0.163, 0.6588], ["Hf", 0.9538, 0.985, 0.7104], ["O", 0.7857, 0.7222, 0.8784], ["N", 0.1161, 0.4129, 0.7651], ["Hf", 0.357, 0.2824, 0.8234], ["O", 0.1576, 0.3181, 0.9613], ["Al", 0.7236, 0.6552, 0.7537], ["Al", 0.1864, 0.6745, 0.9458], ["Hf", 0.6893, 0.0863, 0.863], ["Al", 0.5357, 0.8995, 0.7981], ["Hf", 0.6953, 0.6737, 0.6773], ["Al", 0.4185, 0.6216, 0.8318], ["N", 0.5518, 0.4334, 0.8737], ["O", 0.0672, 0.6565, 0.6987], ["O", 0.6721, 0.8681, 0.637], ["O", 0.742, 0.2352, 0.6866], ["O", 0.5318, 0.9501, 0.7167], ["Al", 0.1627, 0.8294, 0.7142], ["Hf", 0.3028, 0.1905, 0.7195], ["Al", 0.8559, 0.5054, 0.9467], ["Hf", 0.3561, 0.5188, 0.7672], ["O", 0.8745, 0.404, 0.8036]]}, "structure_after_r2scan": {"lattice_angstrom": [[9.567, 5.524, 0.0], [-9.567, 5.524, 0.0], [0.0, 0.0, 46.772]], "sites_fractional": [["Ga", 0.9886, 0.4928, 0.6035], ["Ga", 0.165, 0.8312, 0.5984], ["Ga", 0.9982, 0.0004, 0.5951], ["Ga", 0.1676, 0.3367, 0.5991], ["Ga", 0.3291, 0.6637, 0.6008], ["Ga", 0.33, 0.1601, 0.5969], ["Ga", 0.4985, 0.4963, 0.6022], ["Ga", 0.6646, 0.8346, 0.5978], ["Ga", 0.4999, 0.9954, 0.6013], ["Ga", 0.6576, 0.3269, 0.6], ["Ga", 0.8289, 0.6645, 0.6016], ["Ga", 0.8302, 0.1659, 0.6001], ["N", 0.1585, 0.6584, 0.5871], ["N", 0.334, 0.9954, 0.5851], ["N", 0.1671, 0.1695, 0.5847], ["N", 0.3357, 0.5009, 0.5866], ["N", 0.4952, 0.8292, 0.5857], ["N", 0.4941, 0.3317, 0.5858], ["N", 0.6634, 0.6647, 0.5873], ["N", 0.8298, 0.0006, 0.5845], ["N", 0.6639, 0.1633, 0.5861], ["N", 0.8281, 0.4976, 0.5869], ["N", 0.9959, 0.8296, 0.5863], ["N", 0.9979, 0.3332, 0.5873], ["Ga", 0.1652, 0.6643, 0.5452], ["Ga", 0.3343, 0.9992, 0.544], ["Ga", 0.1676, 0.1683, 0.5435], ["Ga", 0.3347, 0.5008, 0.5449], ["Ga", 0.4987, 0.8331, 0.5444], ["Ga", 0.4999, 0.3342, 0.5444], ["Ga", 0.6661, 0.6657, 0.545], ["Ga", 0.8321, 0.0007, 0.5435], ["Ga", 0.666, 0.1659, 0.5447], ["Ga", 0.8334, 0.4998, 0.5452], ["Ga", 0.999, 0.8314, 0.5442], ["Ga", 0.9995, 0.3339, 0.545], ["N", 0.0, 0.5, 0.5307], ["N", 0.1667, 0.8333, 0.5307], ["N", 0.0, 0.0, 0.5307], ["N", 0.1667, 0.3333, 0.5307], ["N", 0.3333, 0.6667, 0.5307], ["N", 0.3333, 0.1667, 0.5307], ["N", 0.5, 0.5, 0.5307], ["N", 0.6667, 0.8333, 0.5307], ["N", 0.5, 0.0, 0.5307], ["N", 0.6667, 0.3333, 0.5307], ["N", 0.8333, 0.6667, 0.5307], ["N", 0.8333, 0.1667, 0.5307], ["Ga", 0.0, 0.5, 0.4888], ["Ga", 0.1667, 0.8333, 0.4888], ["Ga", 0.0, 0.0, 0.4888], ["Ga", 0.1667, 0.3333, 0.4888], ["Ga", 0.3333, 0.6667, 0.4888], ["Ga", 0.3333, 0.1667, 0.4888], ["Ga", 0.5, 0.5, 0.4888], ["Ga", 0.6667, 0.8333, 0.4888], ["Ga", 0.5, 0.0, 0.4888], ["Ga", 0.6667, 0.3333, 0.4888], ["Ga", 0.8333, 0.6667, 0.4888], ["Ga", 0.8333, 0.1667, 0.4888], ["N", 0.1667, 0.6667, 0.4751], ["N", 0.3333, 1.0, 0.4751], ["N", 0.1667, 0.1667, 0.4751], ["N", 0.3333, 0.5, 0.4751], ["N", 0.5, 0.8333, 0.4751], ["N", 0.5, 0.3333, 0.4751], ["N", 0.6667, 0.6667, 0.4751], ["N", 0.8333, 1.0, 0.4751], ["N", 0.6667, 0.1667, 0.4751], ["N", 0.8333, 0.5, 0.4751], ["N", 0.0, 0.8333, 0.4751], ["N", 1.0, 0.3333, 0.4751], ["Ga", 0.1667, 0.6667, 0.4333], ["Ga", 0.3333, 1.0, 0.4333], ["Ga", 0.1667, 0.1667, 0.4333], ["Ga", 0.3333, 0.5, 0.4333], ["Ga", 0.5, 0.8333, 0.4333], ["Ga", 0.5, 0.3333, 0.4333], ["Ga", 0.6667, 0.6667, 0.4333], ["Ga", 0.8333, 1.0, 0.4333], ["Ga", 0.6667, 0.1667, 0.4333], ["Ga", 0.8333, 0.5, 0.4333], ["Ga", 0.0, 0.8333, 0.4333], ["Ga", 1.0, 0.3333, 0.4333], ["N", 0.0, 0.5, 0.4196], ["N", 0.1667, 0.8333, 0.4196], ["N", 0.0, 0.0, 0.4196], ["N", 0.1667, 0.3333, 0.4196], ["N", 0.3333, 0.6667, 0.4196], ["N", 0.3333, 0.1667, 0.4196], ["N", 0.5, 0.5, 0.4196], ["N", 0.6667, 0.8333, 0.4196], ["N", 0.5, 0.0, 0.4196], ["N", 0.6667, 0.3333, 0.4196], ["N", 0.8333, 0.6667, 0.4196], ["N", 0.8333, 0.1667, 0.4196], ["Ga", 0.0, 0.5, 0.3778], ["Ga", 0.1667, 0.8333, 0.3778], ["Ga", 0.0, 0.0, 0.3778], ["Ga", 0.1667, 0.3333, 0.3778], ["Ga", 0.3333, 0.6667, 0.3778], ["Ga", 0.3333, 0.1667, 0.3778], ["Ga", 0.5, 0.5, 0.3778], ["Ga", 0.6667, 0.8333, 0.3778], ["Ga", 0.5, 0.0, 0.3778], ["Ga", 0.6667, 0.3333, 0.3778], ["Ga", 0.8333, 0.6667, 0.3778], ["Ga", 0.8333, 0.1667, 0.3778], ["N", 0.1667, 0.6667, 0.3641], ["N", 0.3333, 1.0, 0.3641], ["N", 0.1667, 0.1667, 0.3641], ["N", 0.3333, 0.5, 0.3641], ["N", 0.5, 0.8333, 0.3641], ["N", 0.5, 0.3333, 0.3641], ["N", 0.6667, 0.6667, 0.3641], ["N", 0.8333, 1.0, 0.3641], ["N", 0.6667, 0.1667, 0.3641], ["N", 0.8333, 0.5, 0.3641], ["N", 0.0, 0.8333, 0.3641], ["N", 1.0, 0.3333, 0.3641], ["H", 0.3333, 1.0, 0.3423], ["H", 0.1667, 0.1667, 0.3423], ["H", 0.3333, 0.5, 0.3423], ["H", 0.5, 0.8333, 0.3423], ["H", 0.6667, 0.6667, 0.3423], ["H", 0.6667, 0.1667, 0.3423], ["H", 0.8333, 0.5, 0.3423], ["H", 0.0, 0.8333, 0.3423], ["H", 1.0, 0.3333, 0.3423], ["Ga", 0.0056, 0.5042, 0.9996], ["Ga", 0.1729, 0.8369, 0.9965], ["Ga", 0.0016, 0.0005, 0.0068], ["Ga", 0.1698, 0.3386, 0.0017], ["Ga", 0.3367, 0.6674, 0.9989], ["Ga", 0.3364, 0.1709, 0.0021], ["Ga", 0.5026, 0.5019, 0.9971], ["Ga", 0.6639, 0.8284, 0.9972], ["Ga", 0.5001, 0.9998, 0.0012], ["Ga", 0.6743, 0.3391, 0.0019], ["Ga", 0.8353, 0.6661, 0.9982], ["Ga", 0.8389, 0.1718, 0.0013], ["N", 0.172, 0.6716, 0.0132], ["N", 0.3351, 0.0037, 0.0138], ["N", 0.1682, 0.1696, 0.0146], ["N", 0.3354, 0.5029, 0.0143], ["N", 0.5013, 0.8347, 0.0133], ["N", 0.5044, 0.3363, 0.0135], ["N", 0.6699, 0.667, 0.013], ["N", 0.8323, 0.9991, 0.0126], ["N", 0.6691, 0.1667, 0.014], ["N", 0.8402, 0.5037, 0.0149], ["N", 0.005, 0.8349, 0.0128], ["N", 0.0035, 0.3363, 0.0148], ["Ga", 0.1679, 0.6673, 0.0547], ["Ga", 0.333, 0.9995, 0.0554], ["Ga", 0.1681, 0.1686, 0.0567], ["Ga", 0.3345, 0.5015, 0.0554], ["Ga", 0.4997, 0.8327, 0.055], ["Ga", 0.5013, 0.3353, 0.0553], ["Ga", 0.6669, 0.6661, 0.0544], ["Ga", 0.8306, 0.9989, 0.0557], ["Ga", 0.6665, 0.1667, 0.0557], ["Ga", 0.8349, 0.501, 0.0557], ["Ga", 0.0006, 0.8307, 0.0554], ["Ga", 0.0008, 0.3349, 0.0559], ["N", 0.0, 0.5, 0.0692], ["N", 0.1667, 0.8333, 0.0692], ["N", 0.0, 0.0, 0.0692], ["N", 0.1667, 0.3333, 0.0692], ["N", 0.3333, 0.6667, 0.0692], ["N", 0.3333, 0.1667, 0.0692], ["N", 0.5, 0.5, 0.0692], ["N", 0.6667, 0.8333, 0.0692], ["N", 0.5, 0.0, 0.0692], ["N", 0.6667, 0.3333, 0.0692], ["N", 0.8333, 0.6667, 0.0692], ["N", 0.8333, 0.1667, 0.0692], ["Ga", 0.0, 0.5, 0.1111], ["Ga", 0.1667, 0.8333, 0.1111], ["Ga", 0.0, 0.0, 0.1111], ["Ga", 0.1667, 0.3333, 0.1111], ["Ga", 0.3333, 0.6667, 0.1111], ["Ga", 0.3333, 0.1667, 0.1111], ["Ga", 0.5, 0.5, 0.1111], ["Ga", 0.6667, 0.8333, 0.1111], ["Ga", 0.5, 0.0, 0.1111], ["Ga", 0.6667, 0.3333, 0.1111], ["Ga", 0.8333, 0.6667, 0.1111], ["Ga", 0.8333, 0.1667, 0.1111], ["N", 0.1667, 0.6667, 0.1247], ["N", 0.3333, 1.0, 0.1247], ["N", 0.1667, 0.1667, 0.1247], ["N", 0.3333, 0.5, 0.1247], ["N", 0.5, 0.8333, 0.1247], ["N", 0.5, 0.3333, 0.1247], ["N", 0.6667, 0.6667, 0.1247], ["N", 0.8333, 1.0, 0.1247], ["N", 0.6667, 0.1667, 0.1247], ["N", 0.8333, 0.5, 0.1247], ["N", 0.0, 0.8333, 0.1247], ["N", 1.0, 0.3333, 0.1247], ["Ga", 0.1667, 0.6667, 0.1666], ["Ga", 0.3333, 1.0, 0.1666], ["Ga", 0.1667, 0.1667, 0.1666], ["Ga", 0.3333, 0.5, 0.1666], ["Ga", 0.5, 0.8333, 0.1666], ["Ga", 0.5, 0.3333, 0.1666], ["Ga", 0.6667, 0.6667, 0.1666], ["Ga", 0.8333, 1.0, 0.1666], ["Ga", 0.6667, 0.1667, 0.1666], ["Ga", 0.8333, 0.5, 0.1666], ["Ga", 0.0, 0.8333, 0.1666], ["Ga", 1.0, 0.3333, 0.1666], ["N", 0.0, 0.5, 0.1803], ["N", 0.1667, 0.8333, 0.1803], ["N", 0.0, 0.0, 0.1803], ["N", 0.1667, 0.3333, 0.1803], ["N", 0.3333, 0.6667, 0.1803], ["N", 0.3333, 0.1667, 0.1803], ["N", 0.5, 0.5, 0.1803], ["N", 0.6667, 0.8333, 0.1803], ["N", 0.5, 0.0, 0.1803], ["N", 0.6667, 0.3333, 0.1803], ["N", 0.8333, 0.6667, 0.1803], ["N", 0.8333, 0.1667, 0.1803], ["Ga", 0.0, 0.5, 0.2221], ["Ga", 0.1667, 0.8333, 0.2221], ["Ga", 0.0, 0.0, 0.2221], ["Ga", 0.1667, 0.3333, 0.2221], ["Ga", 0.3333, 0.6667, 0.2221], ["Ga", 0.3333, 0.1667, 0.2221], ["Ga", 0.5, 0.5, 0.2221], ["Ga", 0.6667, 0.8333, 0.2221], ["Ga", 0.5, 0.0, 0.2221], ["Ga", 0.6667, 0.3333, 0.2221], ["Ga", 0.8333, 0.6667, 0.2221], ["Ga", 0.8333, 0.1667, 0.2221], ["N", 0.1667, 0.6667, 0.2358], ["N", 0.3333, 1.0, 0.2358], ["N", 0.1667, 0.1667, 0.2358], ["N", 0.3333, 0.5, 0.2358], ["N", 0.5, 0.8333, 0.2358], ["N", 0.5, 0.3333, 0.2358], ["N", 0.6667, 0.6667, 0.2358], ["N", 0.8333, 1.0, 0.2358], ["N", 0.6667, 0.1667, 0.2358], ["N", 0.8333, 0.5, 0.2358], ["N", 0.0, 0.8333, 0.2358], ["N", 1.0, 0.3333, 0.2358], ["H", 0.3333, 1.0, 0.2576], ["H", 0.1667, 0.1667, 0.2576], ["H", 0.3333, 0.5, 0.2576], ["H", 0.5, 0.8333, 0.2576], ["H", 0.6667, 0.6667, 0.2576], ["H", 0.6667, 0.1667, 0.2576], ["H", 0.8333, 0.5, 0.2576], ["H", 0.0, 0.8333, 0.2576], ["H", 1.0, 0.3333, 0.2576], ["O", 0.0465, 0.7979, 0.8796], ["O", 0.282, 0.9908, 0.7296], ["N", 0.2457, 0.0637, 0.8465], ["N", 0.5339, 0.2844, 0.7971], ["Al", 0.9017, 0.3551, 0.8824], ["N", 0.3469, 0.6385, 0.7358], ["Al", 0.5074, 0.822, 0.6546], ["N", 0.0224, 0.505, 0.9586], ["O", 0.322, 0.5641, 0.8647], ["O", 0.0084, 0.8401, 0.7246], ["Al", 0.5183, 0.352, 0.7607], ["Hf", 0.2344, 0.7937, 0.7905], ["N", 0.0683, 0.7041, 0.815], ["N", 0.5135, 0.2086, 0.7375], ["Al", 0.9531, 0.5352, 0.8299], ["Hf", 0.3499, 0.5169, 0.6682], ["Al", 0.1017, 0.2206, 0.7699], ["O", 0.1479, 0.9279, 0.7859], ["Al", 0.9035, 0.1144, 0.8932], ["N", 0.965, 0.4861, 0.646], ["O", 0.8554, 0.6504, 0.9607], ["O", 0.4369, 0.975, 0.7857], ["Al", 0.7659, 0.0649, 0.7569], ["O", 0.1061, 0.1337, 0.7378], ["N", 0.4645, 0.4891, 0.9586], ["Al", 0.9205, 0.312, 0.778], ["N", 0.3654, 0.3548, 0.7481], ["Al", 0.0326, 0.8115, 0.76], ["O", 0.857, 0.1981, 0.9618], ["O", 0.8707, 0.7565, 0.7767], ["O", 0.5851, 0.6825, 0.8467], ["O", 0.3358, 0.6646, 0.958], ["Al", 0.6754, 0.5798, 0.8531], ["O", 0.845, 0.8788, 0.6755], ["N", 0.1339, 0.7196, 0.7524], ["O", 0.2637, 0.0325, 0.9007], ["O", 0.0227, 0.0493, 0.8873], ["Hf", 0.1348, 0.5496, 0.7318], ["O", 0.3092, 0.8194, 0.865], ["N", 0.2094, 0.8475, 0.9569], ["N", 0.6854, 0.4717, 0.6885], ["Al", 0.0165, 0.3384, 0.9465], ["Al", 0.5506, 0.1499, 0.7738], ["O", 0.9197, 0.1479, 0.7786], ["O", 0.3855, 0.7233, 0.8069], ["Al", 0.8455, 0.0088, 0.6523], ["O", 0.9577, 0.8908, 0.8317], ["O", 0.19, 0.35, 0.6392], ["N", 0.1861, 0.1888, 0.7999], ["O", 0.5437, 0.2059, 0.9167], ["Al", 0.9179, 0.7356, 0.8126], ["Hf", 0.3387, 0.0361, 0.9388], ["Al", 0.1254, 0.0183, 0.8155], ["O", 0.8283, 0.158, 0.6403], ["O", 0.2731, 0.3089, 0.8595], ["O", 0.5067, 0.0312, 0.961], ["N", 0.3367, 0.6667, 0.6417], ["Al", 0.7223, 0.4253, 0.7972], ["Hf", 0.1559, 0.6652, 0.6618], ["O", 0.4975, 0.4852, 0.6432], ["O", 0.151, 0.0508, 0.6891], ["O", 0.8004, 0.9987, 0.7266], ["O", 0.3932, 0.4758, 0.8107], ["Hf", 0.7295, 0.3501, 0.7239], ["Al", 0.6405, 0.3545, 0.8918], ["Al", 0.3316, 0.9895, 0.6568], ["Al", 0.9905, 0.6233, 0.8919], ["Al", 0.6428, 0.7591, 0.882], ["O", 0.6333, 0.8078, 0.9594], ["N", 0.7384, 0.2177, 0.7603], ["O", 0.3125, 0.1737, 0.9617], ["Al", 0.7906, 0.4806, 0.6549], ["O", 0.2943, 0.3051, 0.9102], ["N", 0.4534, 0.1464, 0.6812], ["N", 0.0245, 0.5214, 0.8637], ["O", 0.7254, 0.7246, 0.7207], ["O", 0.9343, 0.3882, 0.7168], ["Al", 0.4953, 0.6569, 0.9443], ["N", 0.5249, 0.7014, 0.6832], ["O", 0.7343, 0.1063, 0.908], ["O", 0.3443, 0.3237, 0.683], ["N", 0.8324, 0.4664, 0.9079], ["O", 0.8068, 0.6408, 0.6413], ["N", 0.4963, 0.9837, 0.6425], ["Al", 0.449, 0.0424, 0.7137], ["Al", 0.2181, 0.1562, 0.881], ["Al", 0.2296, 0.9195, 0.8689], ["O", 0.6221, 0.9919, 0.8269], ["O", 0.1556, 0.6522, 0.9089], ["O", 0.5647, 0.6439, 0.7641], ["Al", 0.943, 0.8763, 0.8702], ["O", 0.996, 0.033, 0.6333], ["Hf", 0.1651, 0.1679, 0.6567], ["O", 0.7153, 0.3497, 0.9631], ["Hf", 0.5532, 0.7823, 0.7285], ["N", 0.7135, 0.4795, 0.7576], ["O", 0.2839, 0.8607, 0.6852], ["Al", 0.315, 0.3307, 0.9468], ["O", 0.9909, 0.2953, 0.9099], ["O", 0.7115, 0.2776, 0.8677], ["O", 0.1647, 0.4855, 0.6862], ["O", 0.6286, 0.9038, 0.7688], ["O", 0.1809, 0.833, 0.6376], ["O", 0.2958, 0.1191, 0.6358], ["N", 0.7862, 0.5625, 0.8263], ["Hf", 0.6752, 0.1727, 0.941], ["Hf", 0.9474, 0.3188, 0.6762], ["Al", 0.2187, 0.6394, 0.8735], ["N", 0.6401, 0.3194, 0.6395], ["Al", 0.3913, 0.4464, 0.8836], ["O", 0.7484, 0.9404, 0.8782], ["Al", 0.5158, 0.3379, 0.6671], ["O", 0.8903, 0.2022, 0.8617], ["O", 0.982, 0.1517, 0.68], ["O", 0.5085, 0.6514, 0.9062], ["Al", 0.6087, 0.1602, 0.6596], ["Hf", 0.9551, 0.9825, 0.7113], ["O", 0.783, 0.7227, 0.8784], ["N", 0.1157, 0.4076, 0.7656], ["Hf", 0.3565, 0.2766, 0.8234], ["O", 0.1544, 0.3172, 0.9614], ["Al", 0.7207, 0.6491, 0.7545], ["Al", 0.185, 0.6742, 0.9459], ["Hf", 0.6851, 0.0833, 0.8625], ["Al", 0.5313, 0.8931, 0.7983], ["Hf", 0.6985, 0.6726, 0.6785], ["Al", 0.4163, 0.616, 0.8319], ["N", 0.5491, 0.4321, 0.8736], ["O", 0.0663, 0.651, 0.6991], ["O", 0.6748, 0.869, 0.6374], ["O", 0.7414, 0.2327, 0.6862], ["O", 0.5286, 0.942, 0.7161], ["Al", 0.1616, 0.8233, 0.7147], ["Hf", 0.3033, 0.1855, 0.7202], ["Al", 0.8536, 0.5057, 0.9468], ["Hf", 0.3545, 0.51, 0.7674], ["O", 0.8735, 0.3992, 0.804]]}, "definitions": "The barrier for holes is the channel's valence edge less the insulator's, and that for electrons is the insulator's conduction edge less the channel's. By our own rule, the glass's valence edge passes over one filled level for every 20 anions, which in oxides usually puts it 0.2 to 0.7 eV under the highest, and with nitrogen can put it further. Its conduction edge passes over up to as many empty levels that are spread over fewer than ten atoms.", "run_times": ["r²SCAN and HSE06 on the channel's crystal (4 atoms): 11 s on 16 vCPUs (Intel Xeon).", "melt, quench and vibrations of the glass with PET-MAD, 6 runs (122 atoms): 1,788 to 2,610 s each on 4 vCPUs (AMD EPYC, Intel Xeon).", "r²SCAN relaxation of the glass in the DFT code, 6 runs (122 atoms): 153 to 693 s each on 16 vCPUs (AMD EPYC).", "levels of the glass in the DFT code, once with HSE06 and twice with dielectric-dependent PBE0, 6 runs (122 atoms): 315 to 506 s each on 16 vCPUs (AMD EPYC).", "melt and quench of the insulator on the channel with PET-MAD, 10 runs (305 atoms): 1,012 to 1,659 s each on 16 vCPUs (AMD EPYC, Intel Xeon).", "r²SCAN relaxation of the stack in the DFT code, 10 runs (395 atoms): 404 to 1,120 s each on 16 vCPUs (Intel Xeon)."]}